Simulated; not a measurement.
{"formula": "PbB4O7", "space_group": "Pmn2_1", "property": "point defect", "of": {"defect": "interstitial H"}, "method": {"name": "HSE06 supercell at one k-point, with the atoms held where r²SCAN left them after a search in PBEsol, and corrected for its size", "program": "VASP 6.6.1, with our DFT code for the band gap and the permittivities, and pydefect 0.10.1 for the correction", "known_error": "Hydrogen's levels were 0.09 eV from measured ones on average in eight semiconductors, though in wide gaps it came out deep where a shallow state is also seen."}, "notes": ["Charges from +1 to −1 were calculated, in a supercell of 120 atoms whose images lie 9.6 Å apart. There, at one mean-value k-point, away from Γ, VASP relaxed eleven defect structures with PBEsol, and then, with r²SCAN, the best at each charge that the defect held. A relaxation stops, often at its first step in the second functional, once it is predicted to gain under 4 meV more in the first or 8 meV in the second, and that gain is counted. One that runs out of steps may have up to 50 meV left. The size correction (after Kumagai and Oba) uses a static permittivity of 12 to 22 by axis.", "Only its likeliest places were calculated, so a lower one may have been missed. Only the nearest neighbours are listed, so longer bonds may be left out.", "In such a compound of Pb, HSE06's gap may be too wide as well as too narrow, and the levels' depths err with it.", "The remaining notes are on the crystal's structure and ground state.", "The gap in r²SCAN is typically 20 to 30% too narrow, by our tests.", "With spin–orbit coupling a gap in r²SCAN is usually too narrow, so it needn't be nearer the real one than the gap without."], "values": {"host_band_gap_eV": 5.63, "stable_charges": [1, -1], "transition_levels": [{"charges": "+1/-1", "above_valence_band_eV": 4.15, "below_conduction_band_eV": 1.48}]}, "structure": {"cell": {"a": 10.858, "b": 4.46, "c": 4.249}, "sites": [["Pb", "2a", 0, 0.1962, 0], ["B", "4b", 0.1221, 0.6741, 0.4926], ["B", "4b", 0.2485, 0.8233, 0.9653], ["O", "2a", 0, 0.7641, 0.3852], ["O", "4b", 0.1367, 0.7304, 0.8245], ["O", "4b", 0.1446, 0.3609, 0.419], ["O", "4b", 0.2194, 0.872, 0.3197]], "relaxed_in": "r²SCAN", "starting_structure": "a measured one from the Crystallography Open Database"}, "ground_state": {"method": "r²SCAN", "program": "our DFT code", "energy_above_hull_meV_per_atom": 0, "magnetic_order": "none"}, "notes_on_the_results": {"notes": ["VASP then ran HSE06 on four of the defect's structures and on the perfect cell, with the atoms held. Those are the states that were stable in r²SCAN or might become so, and the hybrid hasn't tested any other charge. The valence-band top is the perfect cell's highest level, moved by r²SCAN's step from its k-point to the true top, and the gap of 5.6 eV is HSE06's by our DFT code. These values leave out spin–orbit coupling, which narrows the ground state's gap by 0.58 eV.", "As the Fermi level rises through the gap, the defect's charge goes from +1 to −1. (+1/−1) lies 4.15 eV above the valence-band top and 1.48 eV below the conduction-band bottom. It takes more than one electron at once (negative U), and there the charge 0 lies 1.30 eV higher.", "Counting from the valence-band top, the study from r²SCAN's energies, in the same gap, has (+1/−1) at 4.13 eV.", "At a charge of +1, it has 1 O at 0.99 Å. At a charge of −1, it has 1 B at 1.20 Å, and one B atom has moved 0.7 Å towards it."]}, "run_times": {"this_property": ["Our DFT code, r²SCAN single point (24 atoms, 60 k-points): 11 s on 4 vCPUs (AMD EPYC).", "Our DFT code, HSE06 single point with band energies (24 atoms, 36 k-points, bands at 3 k-points): 42 s on 16 vCPUs (AMD EPYC).", "Our DFT code, r²SCAN single point with band energies (24 atoms, 147 k-points, bands at 4 k-points): 23 s on 4 vCPUs (Intel Xeon).", "Our DFT code, r²SCAN DFPT Γ-point phonons, permittivity and Born charges with their ground state (24 atoms, 60 k-points, further k-points of its own for the field's response): 50 s on 16 vCPUs (AMD EPYC).", "pydefect, finite-size charge corrections, 19 runs: 1 to 3 s each on 4 vCPUs (AMD EPYC), summing to 34 s.", "Its runs, timed or not, include those on the perfect crystal, and the semilocal search for the defect's structures."]}}